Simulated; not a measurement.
{"formula": "FeOF", "space_group": "Pmmn", "property": "magnetocrystalline anisotropy and orbital moments", "method": {"name": "r²SCAN with spin–orbit coupling, in the projected form, by second variation", "program": "dft", "known_error": "On insulators with first-row d³ or high-spin d⁵ ions in our tests, it missed the measured anisotropy by up to 0.35 meV per magnetic atom. On eight of those in the DFT code, second variation missed by up to 0.13 meV, which was half of that crystal's measured value, and gave the wrong sign for one with a tiny anisotropy. r²SCAN has no unique form for spins that can tilt. On 60 random magnets with small cells, in the DFT code but with older PAW data and coarser k-meshes, the spin–orbit part in its multicollinear form, which we trust less, differed from the projected form's by a median of 21%, and had the other sign for 6. In the projected form, second variation came within 10% of self-consistent runs for 56 of the 58 of those that had both."}, "notes": ["These values belong to the calculated collinear order, which may well not be the real one, and another order would have others.", "The anisotropy is for 0 K, and includes the dipolar energy. We haven't tested the orbital moments against measurements.", "The remaining notes are on the crystal's structure and ground state.", "In our tests on oxides, the gap in r²SCAN with a U missed measured ones by 0.5 eV on average, and was about as often too wide as too narrow.", "r²SCAN+U+rVV10 can choose the wrong magnetic order, or give one to a crystal that really has none."], "caution": "The crystal's structure or ground state is in some doubt; see the notes after the results.", "structure": {"origin_choice": 2, "cell": {"a": 3.094, "b": 3.799, "c": 5.606}, "sites": [["Fe", "2a", 0.25, 0.25, 0.1686], ["O", "2b", 0.25, 0.75, 0.0823], ["F", "2b", 0.25, 0.75, 0.614]], "relaxed_in": "r²SCAN+U+rVV10 (U = 2.5 eV on Fe)", "starting_structure": "a calculated one from the Materials Project"}, "values": {"anisotropy_constant_MJ_per_m3": 0.65, "anisotropy_energy_meV_per_magnetic_atom": 0.13, "easy_axis": "a", "hard_axis": "[0 1 −0.32]", "direction_is_clear_of_the_known_error": false, "orbital_moments_μB": {"spins along a": {"Fe": 0.017}, "spins along [0 0.70 1]": {"Fe": 0.016}}}, "ground_state": {"method": "r²SCAN+U+rVV10", "program": "dft", "energy_above_hull_meV_per_atom": 63, "magnetic_order": "antiferromagnetic"}, "notes_on_the_results": {"notes": ["In the calculated order, spins are opposed in 1/3 of the Fe–Fe pairs at 3.09 Å and in all at 3.80 Å. The real crystal's pattern can be another.", "Spin–orbit coupling is added to the collinear state by second variation. In r²SCAN the spin moments within atomic spheres are Fe ±3.87, O ±0.18, F ±0.17 μB. This calculation leaves out the U, so its moments and gap differ from the ground state's. Without spin–orbit coupling, and on a rough k-mesh, the gap is about 1.6 eV.", "The easiest direction comes out as a. Spins along [0 0.70 1] cost 0.133 meV per magnetic atom more, and along [0 1 −0.32], the hardest, 0.361. The barrier between the first two is K = 0.65 MJ/m³, to within about 0.01 from the k-points and their smearing. In our tests on insulators semilocal functionals have missed by as much as this K, so which direction is easiest is in some doubt. The order has less symmetry than the crystal, and these directions are for one of its domains.", "In meV per magnetic atom, the energy along [0 0.70 1] less that along a is made of +0.092 from spin–orbit coupling in second variation and +0.041 from the dipolar fields between the atoms (without a sample's shape). Half the change in each element's spin–orbit energy is Fe +0.103, O +0.005, F −0.015. That splits what two elements cause together equally between them, and would add up to the first part if second order were exact.", "Orbital moments are means over a site's atoms, projected on orthogonalised (Löwdin) atomic orbitals, in second variation, and positive where parallel to the atom's spin.", "The dipolar part is summed over the spin density of the run without spin–orbit coupling. It leaves out each atom's field on itself, taking an atom to be all the points that lie nearest to it. With touching spheres as the atoms, it would be +0.035 meV per magnetic atom, in place of +0.041.", "In its projected form, r²SCAN sees the spin density only along the direction that is being tested, so a tilt of the spins away from that direction has no exchange field.", "The finest k-mesh has 576 points, with a smearing of 0.05 eV. The directions are compared by their free energies at that smearing. The PAW data and the cutoff, of 627 eV, are the defaults of the DFT code.", "The remaining notes are on the crystal's structure and ground state.", "The crystal's relaxation moved far from the starting structure.", "Another structure of this formula, one from the Materials Project in space group P4_2/m, lies 61 meV per atom below the crystal.", "In its magnetic order, a distortion strains the crystal by up to 0.2%, which is averaged out in the structure that is given."]}, "run_times": {"this_property": ["r²SCAN single point (12 atoms, 72 k-points, spin-polarised): 12 s on 4 vCPUs (Intel Xeon).", "NumPy and SciPy, dipolar sum over the spin density: 7 s on 4 vCPUs (Intel Xeon).", "r²SCAN single point with force-theorem magnetic anisotropy, continued from the converged state (12 atoms, 72 k-points, 576-point k-mesh for the non-self-consistent bands, spin-polarised): 2.6 min on 4 vCPUs (Intel Xeon).", "Together these used 12 vCPU-minutes."]}}